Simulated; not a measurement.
{"property": "binding of a point defect to a dislocation", "host": "GaP", "host_structure": "zinc-blende", "dislocation": "30° Shockley partial", "burgers_vector": "1/6⟨112⟩, 2.23 Å long", "line": "⟨110⟩", "glide_plane": "{111}", "core": "Ga core", "form": "glide set, with its core atoms paired along the line", "defect": "B in place of Ga", "series": ["Substitutes for Ga, and its vacancy, at the 30° Shockley partial (Ga core) in GaP, by defect", "B in place of Ga at the dislocations of GaP, by dislocation"], "definition": "The defect's energy in the perfect crystal less that at its best place found at the core, each over the same cell without it, so that a positive value means attraction. The defect is defined by the atoms added and removed, and may take any shape. The main value has the Fermi level at the middle of each method's own gap, and on each side the charge that HSE06 makes stable there, among those found. The cores' own bands keep their filling.", "cell": "A periodic cell of 576 atoms, 15.4 Å long along the line, has two straight dislocations of opposite sign, joined by a ribbon of intrinsic stacking fault. Each lies 19 Å from the nearest other, and the cell was strained to cancel its mean stress, except along the line. The two cores are chemically unlike, and can carry opposite charges, which shifts each one's electrostatic potential. One dislocation takes the defect.", "method": "Plane-wave PAW DFT in our DFT code, at 0 K, with no vibrations or spin–orbit coupling. Every run has a cutoff of 330 eV (the middle of its fade, and below the program's default for many elements) and Gaussian smearing of 0.01 eV. r²SCAN relaxed the structures, at its own lattice. The values in HSE06 and a dielectric-dependent r²SCAN hybrid (10.7% exact exchange, which is 1/ε∞ in r²SCAN) are single points on those. Each supercell's energy follows our DFT code's search for lower electronic states, magnetic ones included. The reference is a perfect supercell of 576 atoms with the same length along the line. Forces are under 0.02 eV/Å, at the k-point (¼, ¼, ¼). Charged cells have Kumagai and Oba's correction, with r²SCAN's static permittivity (a mean of 11.4), and the two cells are aligned by the potential at the atoms farthest from the cores. A charge counts only where our own test finds its carriers bound to the defect, and not spread through the cell or along a core. A carrier that only a hybrid's own relaxation would trap is missed.", "search": "At the core the learned potential PET-MAD made 62 relaxations, from unlike sites and from random leaps. At each charge of the main search another learned potential relaxed 42 starts. DFT relaxed 18 structures: the lowest of those and some sites picked for their strain or bonding, and at other charges its own lowest and some with a bond opened. The perfect crystal was searched likewise, with 4 in DFT.", "known_errors": "This kind of calculation missed its small check against measurements. In Si, r²SCAN binds neutral O 44% and neutral B 90% more strongly than measured, and neutral Au 53% more weakly, though measurements average over sites. A weaker check of sites, mostly against images of nitride alloys, passed with 9 of 10: in eight cases in GaN, AlN and diamond (four from one experiment) r²SCAN puts the solute on the observed side of the core, as its size alone would, and in GaN it picks the dislocation that gathers more Al, but not the one that gathers more Mg. Binding energies in other hosts, and the charge levels, are unchecked. In 15 repeats, a cell with 1.8 times the atoms changed r²SCAN's binding by 0.025 eV (3%) on average, and by up to 0.08 eV (20%) for a charged dopant in GaAs. In 5, a longer line changed it by 0.016 eV (1%) on average. In 29 random cases, two searches from different seeds, one twice as wide and neither with exchanges of atoms, gave main values within 0.05 eV in 25. For a vacancy and an interstitial in SiC they differed by 0.6 and 0.7 eV (19 and 66%). In 6 cases the energy at some charge differed by over 0.1 eV, so the other charges and the levels are less sure. On 67 bindings in 14 semiconductors, r²SCAN in VASP differed by 0.024 eV (2%) on average, and at most by 0.18 eV (43%), for Cu in InP. That leaves out five in which VASP ended in another spin state, and those in which it gave no value. In 58 tests of r²SCAN, PBEsol and RPBE on small cells, these settings gave forces within 0.5% of those at 600 eV with the default cores.", "charge": {"at_the_core": 0, "in_the_perfect_crystal": 0}, "binding_energy_eV": {"r²SCAN": 0.42, "HSE06": 0.43, "dielectric-dependent r²SCAN hybrid": 0.43}, "by_charge": {"+2": {"r²SCAN at the core": "3 P at 1.94–1.95 Å, 0.0 μB, but not stable while the clean core is neutral, so the core itself may hold these carriers", "r²SCAN in the perfect crystal": "leaves holes in a band"}, "+1": {"r²SCAN at the core": "4 P at 2.02–2.07 Å, 1.0 μB, but not stable while the clean core is neutral, so the core itself may hold these carriers", "r²SCAN in the perfect crystal": "not calculated"}, "0": {"r²SCAN at the core": "4 P at 2.02–2.07 Å, 0.0 μB", "r²SCAN in the perfect crystal": "4 P at 2.07 Å, 0.0 μB", "binding_eV": {"r²SCAN": 0.42, "HSE06": 0.43}}, "−2": {"r²SCAN at the core": "changes the other dislocation's bonds, probably by passing carriers to it", "r²SCAN in the perfect crystal": "leaves electrons in a band"}}, "charge_levels": {"about": "Transitions between the charges that count, in eV above the perfect crystal's valence edge, so with no shallow, hydrogen-like ones. HSE06 has only the charges that r²SCAN makes stable, or nearly so, in or near its gap, at the core or in the crystal. The core's are given only within the window in which the clean core stays neutral, as judged by the clean array's bands and by opening a bond to trap two carriers.", "r²SCAN": {"crystal's_gap": 1.85, "in_the_perfect_crystal": "none found", "window": [0.42, 1.47], "at_the_core": "none found", "binding_eV_with_the_Fermi_level_at_the_window's_ends": [0.43, 0.42]}, "HSE06": {"crystal's_gap": 2.23, "in_the_perfect_crystal": "none found", "window": [0.71, 1.96], "at_the_core": "none found", "binding_eV_with_the_Fermi_level_at_the_window's_ends": [0.43, 0.43]}}, "by_place": {"about": "r²SCAN's binding at each unlike place that it relaxed, with the charge 0 there and in the perfect crystal.", "columns": ["x from the core's middle (Å)", "y", "the clean site's volume (% over the crystal's)", "nearest atoms", "binding (eV)"], "rows": [[-1.0, 3.8, -4.7, "4 P at 2.02–2.07 Å", 0.42], [0.0, 0.8, 1.9, "3 P + 1 Ga at 1.99–2.26 Å", 0.37], [0.1, 0.8, 1.2, "3 P + 1 Ga at 1.99–2.26 Å", 0.33], [-9.5, -8.9, 0.2, "4 P at 2.07–2.08 Å", -0.02, "between the dislocations"], [1.8, -2.6, 5.1, "4 P at 2.07–2.15 Å", -0.48]]}, "structures_in_r²SCAN": {"about": "Of the main states. Atoms are given in Å from the guest, with z along the line, and at the core y normal to {111}. The crystal's nearest neighbours are 2.36 Å apart. A Löwdin charge depends on its basis, and suits only a comparison of the two places.", "clean_core": {"period_ang": 7.71, "in_7.71_ang_of_line": {"rings_of_3_4_5_or_7_atoms": {"5": 3}, "atoms_without_their_four_usual_neighbours": {"Ga bonded to 1 Ga and 3 P": 2}}, "shortest_and_longest_bonds_ang": {"Ga–P": [2.32, 2.46], "Ga–Ga": [2.48, 2.48]}, "least_and_greatest_bond_angle_deg": [88, 128]}, "at_the_core": {"ang_from_the_core's_middle": 4.0, "side": "the extra half-plane's (compressed)", "clean_site's_Voronoi_volume_percent_over_the_crystal's": -4.7, "clean_site's_neighbours": {"P": 4}, "nearest_atoms": "4 P at 2.02–2.07 Å", "ang_off_its_site": 0.01, "host_atoms_that_moved_over_0.3_bonds": 0, "Lowdin_charge_e": -0.42, "moment_added_to_the_cell_muB": 0.0, "atoms": ["B 0.00 0.00 0.00", "P -0.02 2.02 -0.02", "P 0.98 -0.71 1.63", "P -1.89 -0.82 0.12", "P 0.94 -0.71 -1.70", "Ga 1.11 -3.03 1.15", "Ga 1.04 -3.03 -1.30", "Ga -3.19 -0.15 -1.76", "Ga 3.24 -0.08 1.68", "Ga 2.17 2.95 -0.13", "Ga -1.09 2.95 -1.91", "Ga -1.10 2.96 1.89", "Ga 0.01 -0.10 3.74", "Ga -3.19 -0.15 2.01", "Ga 0.01 -0.10 -3.79", "Ga 3.20 -0.09 -2.06", "Ga -2.00 -3.24 0.27"]}, "in_the_perfect_crystal": {"nearest_atoms": "4 P at 2.07 Å", "ang_off_its_site": 0.0, "host_atoms_that_moved_over_0.3_bonds": 0, "Lowdin_charge_e": -0.39, "moment_added_to_the_cell_muB": 0.0, "relaxation_volume_from_the_cell's_pressure_ang3": -20.5, "atoms": ["B 0.00 0.00 0.00", "P 0.00 2.07 0.00", "P -1.95 -0.69 0.00", "P 0.98 -0.69 1.69", "P 0.98 -0.69 -1.70", "Ga -1.09 3.07 1.89", "Ga -1.09 3.07 -1.89", "Ga -3.25 0.00 1.89", "Ga -3.25 0.00 -1.89", "Ga 2.18 3.07 0.00", "Ga -2.17 -3.08 0.00", "Ga 3.26 0.00 1.88", "Ga 1.08 -3.08 -1.88", "Ga 3.26 0.00 -1.88", "Ga 1.08 -3.08 1.88", "Ga -0.01 0.00 3.78", "Ga -0.01 0.00 -3.78"]}}, "run_times": ["r²SCAN relaxation of the host alone in the dipole's cell, with a search for lower electronic states, in our DFT code (576 atoms): 46 s on one H200.", "a search of a defect's sites and shapes, with the learned potential PET-MAD, 2 runs (576 atoms): 188 to 296 s each on 16 vCPUs (AMD EPYC).", "r²SCAN relaxation of the defect in the dipole's cell, with a search for lower electronic states, in our DFT code, 18 runs (576 atoms): 42 to 109 s each on one H100.", "relaxations with a learned potential, and not DFT, 7 runs (576 atoms): 4 to 10 s each on one shared H100.", "r²SCAN relaxation of the host after the guest has left, in the dipole's cell, with a search for lower electronic states, in our DFT code (576 atoms): 55 s on one H100.", "HSE06 single point of the defect in the dipole's cell, with a search for lower electronic states, in our DFT code, 3 runs (576 atoms): 86 to 88 s each on one H100.", "HSE06 single point of the host alone in the dipole's cell, with a search for lower electronic states, in our DFT code (576 atoms): 86 s on one H100.", "r²SCAN relaxation of carriers that the clean core traps, in the dipole's cell, with a search for lower electronic states, in our DFT code, 2 runs (576 atoms): 43 to 76 s each on one H100.", "HSE06 single point of carriers that the clean core traps, in the dipole's cell, with a search for lower electronic states, in our DFT code (576 atoms): 87 s on one H100.", "dielectric-dependent r²SCAN hybrid single point of the defect in the dipole's cell, with a search for lower electronic states, in our DFT code (576 atoms): 116 s on one H100.", "dielectric-dependent r²SCAN hybrid single point of the host alone in the dipole's cell, with a search for lower electronic states, in our DFT code (576 atoms): 116 s on one H200.", "r²SCAN relaxation of the host alone in the perfect supercell, with a search for lower electronic states, in our DFT code (576 atoms): 35 s on one H200.", "r²SCAN relaxation of the defect in the perfect supercell, with a search for lower electronic states, in our DFT code, 4 runs (576 atoms): 42 to 54 s each on one H100.", "HSE06 single point of the defect in the perfect supercell, with a search for lower electronic states, in our DFT code (576 atoms): 89 s on one H100.", "HSE06 single point of the host alone in the perfect supercell, with a search for lower electronic states, in our DFT code (576 atoms): 79 s on one H200.", "dielectric-dependent r²SCAN hybrid single point of the defect in the perfect supercell, with a search for lower electronic states, in our DFT code (576 atoms): 122 s on one H100.", "dielectric-dependent r²SCAN hybrid single point of the host alone in the perfect supercell, with a search for lower electronic states, in our DFT code (576 atoms): 112 s on one H200."]}